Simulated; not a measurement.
{"formula": "Zr2Pd", "space_group": "I4/mcm", "property": "plasma frequency and Fermi velocity", "method": {"name": "r²SCAN", "program": "The DFT code and BoltzTraP2 26.3.1", "known_error": "In our tests on 28 metals, its plasma frequencies missed the measured ones by 13% in the median and were mostly too high, most of all in the magnets Fe and FeSn, at 1.7 and 2.6 times the measured."}, "notes": ["BoltzTraP2 interpolated the bands from 1063 irreducible k-points. The sums over the Fermi surface are at 300 K, without spin–orbit coupling. The plasma frequency is Drude's, unscreened. All electrons are taken to have one mean free path λ, which isn't calculated. Correlations that make electrons heavier are left out."], "values": {"plasma_frequency_eV": 2.71, "rms_fermi_velocity_1e5_m_per_s": 2.31, "resistivity_times_mean_free_path_1e-16_ohm_m2": 17.0, "lowest_plasma_frequency_eV": 2.6, "highest_plasma_frequency_eV": 2.91, "resistivity_times_mean_free_path_along_best_axis_1e-16_ohm_m2": 14.8, "resistivity_times_mean_free_path_along_worst_axis_1e-16_ohm_m2": 18.4}, "structure": {"cell": {"a": 6.686, "c": 5.411}, "sites": [["Zr", "8h", 0.1581, 0.6581, 0], ["Pd", "4a", 0, 0, 0.25]], "relaxed_in": "r²SCAN", "starting_structure": "a guess, made by putting other elements into another crystal's structure, and relaxing or resizing it with learned potentials"}, "ground_state": {"method": "r²SCAN", "program": "dft", "energy_above_hull_meV_per_atom": 15, "magnetic_order": "none"}, "notes_on_the_results": {"notes": ["The plasma frequency is 2.60 eV in the ab plane and 2.91 along c, with a root mean square of 2.71. On their own k-mesh, these sums have 1.06 states per eV and atom at the Fermi level.", "The resistivity times λ is 18.4 × 10⁻¹⁶ Ω m² in the ab plane and 14.8 along c, with a harmonic mean of 17.0.", "The remaining notes are on the crystal's structure and ground state.", "The crystal lies 15 meV per atom above another structure of this formula, a measured one (COD 1522408) in space group I4/mmm."]}, "run_times": {"this_property": ["r²SCAN single point with band energies, 2 runs (6 atoms, 360 k-points): 17 s (bands at 75 k-points) and 18 s (bands at 163 k-points) on 4 vCPUs (AMD EPYC).", "r²SCAN single point with band energies, 5 runs (6 atoms, 360 k-points): from 9 s (bands at 320 k-points) to 12 s (bands at 1,063 k-points) on 16 vCPUs (AMD EPYC), summing to 53 s.", "BoltzTraP2, band interpolation and Boltzmann transport, 4 runs (6 atoms, 7 bands): from 5 s (75 irreducible k-points) to 10 s (1,063 irreducible k-points) on 4 vCPUs (AMD EPYC), summing to 25 s.", "Together these used 18 vCPU-minutes."]}}